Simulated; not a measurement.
{"formula": "ScAlO3", "space_group": "P2_1/m", "property": "electric field gradients and quadrupole couplings", "method": {"name": "r²SCAN", "program": "dft", "known_error": "In our tests on 74 crystals, 83 quadrupole couplings of various elements lay typically 10% from the measured ones, and within 25% four times in five, though small ones can be far off."}, "notes": ["The gradients are for atoms at rest. Vzz is the tensor's principal value of largest size. A coupling is the size of eQVzz/h, for the isotope's tabulated quadrupole moment Q (Stone, IAEA, INDC(NDS)-0833, 2021). A site's number counts its element's sites in the structure's order.", "The remaining notes are on the crystal's structure and ground state.", "The gap in r²SCAN is typically 20 to 30% too narrow, by our tests."], "caution": "Some of these results are doubtful; see the notes after them.", "structure": {"cell": {"a": 5.157, "b": 3.236, "c": 7.434, "beta": 107.38}, "sites": [["Sc", "2e", 0.0477, 0.25, 0.3257], ["Al", "2e", 0.475, 0.25, 0.8347], ["O", "2e", 0.1943, 0.25, 0.6122], ["O", "2e", 0.6507, 0.25, 0.1063], ["O", "2e", 0.7651, 0.25, 0.7575]], "relaxed_in": "r²SCAN", "starting_structure": "a calculated one from the Alexandria database"}, "values": {"sites": {"Sc": {"Vzz_1e21_V_per_m2": -2.65, "asymmetry": 0.91, "isotope": "45Sc", "quadrupole_coupling_size_MHz": 14.1, "highest_NQR_line_MHz": 2.75}, "Al": {"Vzz_1e21_V_per_m2": -1.01, "asymmetry": 0.35, "Vzz_axis": "along a", "isotope": "27Al", "quadrupole_coupling_size_MHz": 3.57, "highest_NQR_line_MHz": 1.05}, "O1": {"Vzz_1e21_V_per_m2": 1.39, "asymmetry": 0.15, "isotope": "17O", "quadrupole_coupling_size_MHz": 0.859, "highest_NQR_line_MHz": 0.256}, "O2": {"Vzz_1e21_V_per_m2": 1.43, "asymmetry": 0.67, "isotope": "17O", "quadrupole_coupling_size_MHz": 0.883, "highest_NQR_line_MHz": 0.247}, "O3": {"Vzz_1e21_V_per_m2": -1.92, "asymmetry": 0.66, "isotope": "17O", "quadrupole_coupling_size_MHz": 1.19, "highest_NQR_line_MHz": 0.333}}}, "ground_state": {"method": "r²SCAN", "program": "dft", "energy_above_hull_meV_per_atom": 31, "magnetic_order": "none"}, "notes_on_the_results": {"notes": ["By Löwdin's projections, Al's p orbital along the axis of Vzz holds 0.42 electrons, and the two across it 0.41 each on average. These counts move charge from anions to cations, so they compare only between sites with like neighbours, and to about 0.03 electron. In our tests an imbalance of under 0.2 electron followed the gradient poorly.", "Where the asymmetry is near 1, Vzz's sign and axis say little.", "The remaining notes are on the crystal's structure and ground state.", "Another structure of this formula, a measured one (COD 1544886) in space group Pnma, lies 17 meV per atom below the crystal."]}, "run_times": {"this_property": ["r²SCAN single point with electric field gradients (10 atoms, 324 k-points): 12 s on 4 vCPUs (AMD EPYC).", "r²SCAN single point (10 atoms, 324 k-points): 15 s on 4 vCPUs (AMD EPYC).", "Together these used 1.8 vCPU-minutes."]}}